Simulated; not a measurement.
{"formula": "Ca3CoAl4O10", "space_group": "Pca2_1", "property": "magnetic ground state among collinear orders", "method": {"name": "r²SCAN+U (U = 2.3 eV on Co)", "program": "dft", "known_error": "On oxides and halides with a U in our tests, it told rightly whether a magnet has a net moment or is an antiferromagnet in 158 of 184, missed measured ordered moments by 0.3 μB on average, and gave an order to 10 of 11 that really have none. Its competing phases and elements may have used one too. Put on one zero, their energies agreed within 0.13 meV per atom in nine of ten, but about one magnetic run in fifty ended in another state."}, "notes": ["The moments are spins alone, and a site's is that within a sphere whose radius is about 0.4 of its atom's shortest bond.", "A label such as O1 counts that element's sites, in the structure's order.", "In our tests on oxides, the gap in r²SCAN with a U missed measured ones by 0.5 eV on average, and was about as often too wide as too narrow."], "caution": "Some of these results are doubtful; see the notes after them.", "structure": {"cell": {"a": 16.785, "b": 5.123, "c": 10.681}, "sites": [["Ca", "4a", 0.1066, 0.213, 0], ["Ca", "4a", 0.1099, 0.2125, 0.3515], ["Ca", "4a", 0.2087, 0.2312, 0.6609], ["Co", "4a", 0.0794, 0.6486, 0.523], ["Al", "4a", 0.0302, 0.1384, 0.6752], ["Al", "4a", 0.0754, 0.638, 0.8215], ["Al", "4a", 0.1642, 0.7668, 0.1716], ["Al", "4a", 0.2479, 0.707, 0.9205], ["O", "4a", 0.0055, 0.5138, 0.9257], ["O", "4a", 0.0555, 0.4711, 0.682], ["O", "4a", 0.0713, 0.9319, 0.172], ["O", "4a", 0.0718, 0.979, 0.8087], ["O", "4a", 0.0869, 0.0204, 0.5486], ["O", "4a", 0.1656, 0.43, 0.1716], ["O", "4a", 0.1698, 0.5123, 0.8608], ["O", "4a", 0.1818, 0.4885, 0.4805], ["O", "4a", 0.2115, 0.9142, 0.0404], ["O", "4a", 0.2139, 0.9106, 0.3009]], "relaxed_in": "r²SCAN+U (U = 2.3 eV on Co)", "starting_structure": "a calculated one from the Materials Project"}, "values": {"magnetic_order": "ferromagnetic", "kind_of_order_is_decided_in_this_method": false, "net_moment_μB_per_formula_unit": 3.0, "magnetisation_T": 0.15, "site_moments_μB": {"Co": 2.45, "O1": 0.05, "O2": 0.05, "O5": 0.05, "O8": 0.05}, "list_of_orders": [{"order": "spins opposed in all of the Co–Co pairs at 5.12 Å, all at 6.16 Å and none at 7.83 Å", "energy_meV_per_magnetic_atom": -0.5}, {"order": "spins opposed in all of the Co–Co pairs at 5.12 Å, all at 6.16 Å and all at 7.83 Å", "energy_meV_per_magnetic_atom": -0.5}, {"order": "spins opposed in all of the Co–Co pairs at 5.12 Å, half at 6.16 Å and half at 7.83 Å", "energy_meV_per_magnetic_atom": -0.4}, {"order": "spins opposed in all of the Co–Co pairs at 5.12 Å, none at 6.16 Å and none at 7.83 Å", "energy_meV_per_magnetic_atom": -0.4}, {"order": "parallel spins", "energy_meV_per_magnetic_atom": 0}]}, "ground_state": {"method": "r²SCAN+U", "program": "dft", "energy_above_hull_meV_per_atom": 10}, "notes_on_the_results": {"notes": ["By their coarse meshes of k-points, the list's energies can be several meV off.", "The lowest orders that were compared lie within 1 meV per magnetic atom of each other, so in this method the crystal would order only below about 10 K, if at all, unless other pairs of spins couple more strongly.", "The magnetic order is undecided, since the lowest states are too close to rank with confidence. One of them has opposed spins and no net moment, and the values are for another.", "No state is clearly lower than this one, of those found from 12 collinear starts. The list's distances and energies, per Co, are from rougher runs with fewer k-points, on the structure relaxed from parallel spins. With the full k-points, and relaxed only where that promised a gain, the best other state lies 0.5 meV per Co lower. That is so slight that parallel spins are shown by convention. The gap depends on the order: in r²SCAN+U and on the same k-points, another state, with opposed spins and no net moment, has a gap that is 0.17 eV wider. The list leaves out further states, from −0.4 up.", "The electrons with a U may settle in several states, and this is the lowest that a search found in this cell."]}}